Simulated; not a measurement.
{"formula": "Na2Nb3F9", "space_group": "C2/m", "property": "electric field gradients and quadrupole couplings", "method": {"name": "r²SCAN", "program": "dft", "known_error": "In our tests on 74 crystals, 83 quadrupole couplings of various elements lay typically 10% from the measured ones, and within 25% four times in five, though small ones can be far off."}, "notes": ["The gradients are for atoms at rest. Vzz is the tensor's principal value of largest size. A coupling is the size of eQVzz/h, for the isotope's tabulated quadrupole moment Q (Stone, IAEA, INDC(NDS)-0833, 2021). A site's number counts its element's sites in the structure's order.", "The remaining notes are on the crystal's structure and ground state.", "The gap of a halide in r²SCAN is typically 25 to 35% too narrow, by our tests."], "values": {"sites": {"Na": {"Vzz_1e21_V_per_m2": -1.89, "asymmetry": 0.3, "Vzz_axis": "at 33° to its shortest bond (to F)", "isotope": "23Na", "quadrupole_coupling_size_MHz": 4.76, "highest_NQR_line_MHz": 2.42}, "Nb1": {"Vzz_1e21_V_per_m2": -18.8, "asymmetry": 0.04, "isotope": "93Nb", "quadrupole_coupling_size_MHz": 145, "highest_NQR_line_MHz": 24.2}, "Nb2": {"Vzz_1e21_V_per_m2": -20.0, "asymmetry": 0.04, "isotope": "93Nb", "quadrupole_coupling_size_MHz": 155, "highest_NQR_line_MHz": 25.8}, "F1": {"Vzz_1e21_V_per_m2": -6.13, "asymmetry": 0.2}, "F2": {"Vzz_1e21_V_per_m2": 4.68, "asymmetry": 0.5}, "F3": {"Vzz_1e21_V_per_m2": -5.76, "asymmetry": 0.29}, "F4": {"Vzz_1e21_V_per_m2": -5.62, "asymmetry": 0.26}, "F5": {"Vzz_1e21_V_per_m2": -5.91, "asymmetry": 0.34}, "F6": {"Vzz_1e21_V_per_m2": 4.23, "asymmetry": 0.48}}}, "structure": {"cell": {"a": 8.434, "b": 13.639, "c": 8.345, "beta": 120.1}, "sites": [["Na", "8j", 0.1572, 0.1464, 0.3385], ["Nb", "4i", 0.3152, 0, 0.0777], ["Nb", "8j", 0.1355, 0.3996, 0.1819], ["F", "4g", 0, 0.2828, 0], ["F", "4i", 0.156, 0, 0.2052], ["F", "4i", 0.2127, 0, 0.6004], ["F", "8j", 0.0513, 0.3898, 0.7227], ["F", "8j", 0.1559, 0.1103, 0.8862], ["F", "8j", 0.2129, 0.204, 0.6208]], "relaxed_in": "r²SCAN", "starting_structure": "a calculated one from the Alexandria database"}, "ground_state": {"method": "r²SCAN", "program": "dft", "energy_above_hull_meV_per_atom": 14, "magnetic_order": "none"}, "run_times": {"this_property": ["r²SCAN single point with electric field gradients (28 atoms, 96 k-points): 14 s on 16 vCPUs (Intel Xeon)."]}}